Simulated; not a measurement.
{"material": "amorphous Sn₅₆Zn₂₃In₂₁ oxide", "nominal_atomic_percent": {"In": 7.88, "O": 62.48, "Sn": 21.01, "Zn": 8.63}, "how_its_cells_were_made": "The learned potential PET-MAD-S 1.6 cooled 6 melts of about 100 atoms (starting temperature 3400 to 3900 K) at 74 to 690 K/ps, with its pressure corrected to DFT's, to 45% of their starting temperature, and then to 300 K in a few ps. VASP, in r²SCAN+rVV10 without spin, then relaxed each glass's atoms and volume at 0 K. Springs kept the hot anions from pairing. So fast a quench leaves more disorder than a real glass has, and the composition may really crystallise or unmix.", "cell": "Number 1 of 6. One cell's values scatter about the glass's.", "atoms_in_the_cell": {"In": 8, "O": 63, "Sn": 21, "Zn": 9}, "structure": {"method": "A learned potential's quench, last relaxed in r²SCAN+rVV10 by our DFT code.", "cubic_cell_side_angstrom": 10.838, "positions_angstrom": {"In": [[4.53, 3.92, 7.0], [0.22, 7.39, 2.86], [10.44, 3.79, 7.86], [7.74, 0.61, 3.37], [9.7, 3.02, 3.83], [8.29, 5.89, 9.97], [2.89, 10.36, 10.61], [9.21, 0.76, 9.18]], "O": [[3.71, 6.54, 2.23], [10.26, 10.46, 10.51], [7.82, 2.5, 4.49], [1.68, 8.89, 0.67], [1.01, 4.7, 9.28], [9.45, 4.11, 10.58], [2.66, 2.77, 6.85], [2.7, 1.53, 9.95], [5.22, 2.7, 5.4], [1.97, 8.33, 3.53], [8.12, 7.95, 6.61], [8.77, 4.35, 2.47], [1.16, 0.08, 6.41], [5.52, 7.55, 0.06], [3.45, 10.41, 4.98], [6.69, 7.03, 2.46], [9.13, 5.43, 8.11], [0.81, 3.46, 3.38], [0.5, 2.43, 0.8], [3.96, 10.07, 1.68], [5.04, 0.02, 10.33], [1.43, 0.55, 2.45], [0.92, 5.19, 6.74], [4.86, 2.8, 8.86], [5.79, 4.62, 2.99], [7.61, 9.3, 3.88], [9.15, 1.64, 2.11], [0.47, 6.48, 0.89], [8.99, 5.15, 5.28], [3.11, 2.47, 3.88], [9.63, 10.25, 7.56], [7.65, 1.86, 10.11], [8.9, 2.23, 7.46], [4.84, 8.43, 8.19], [5.6, 0.72, 3.76], [4.28, 7.79, 5.04], [3.74, 5.66, 7.81], [3.96, 0.19, 7.38], [3.42, 4.9, 5.12], [1.87, 10.05, 8.75], [10.12, 9.08, 1.94], [6.58, 6.32, 5.11], [9.08, 7.06, 3.32], [4.06, 2.26, 1.51], [0.18, 7.71, 8.86], [1.11, 5.96, 4.1], [2.36, 4.26, 1.05], [10.65, 8.21, 5.73], [6.77, 6.78, 8.56], [0.28, 1.8, 8.35], [2.16, 7.91, 6.93], [8.75, 7.69, 0.11], [4.52, 5.09, 10.57], [2.83, 7.15, 9.74], [6.59, 4.31, 7.16], [9.42, 0.22, 4.76], [7.04, 4.87, 0.45], [6.53, 1.08, 7.12], [0.01, 2.86, 5.73], [6.56, 2.12, 1.9], [7.18, 10.07, 1.39], [7.24, 10.14, 9.12], [5.82, 9.58, 6.06]], "Sn": [[5.12, 2.76, 3.32], [10.21, 1.03, 6.38], [6.0, 1.21, 9.03], [5.44, 5.86, 1.34], [6.79, 8.84, 7.72], [7.69, 5.9, 6.77], [5.08, 0.7, 5.72], [8.16, 8.44, 2.06], [7.69, 5.56, 3.64], [2.72, 10.09, 3.17], [1.86, 3.64, 5.16], [0.54, 9.15, 7.4], [3.03, 6.58, 4.13], [4.75, 6.64, 9.26], [2.19, 1.14, 8.03], [10.68, 8.49, 10.77], [3.76, 9.05, 6.57], [1.79, 6.28, 8.26], [8.04, 3.11, 0.95], [2.09, 2.5, 2.09], [0.51, 4.42, 0.35]], "Zn": [[2.5, 7.04, 0.79], [7.37, 2.74, 6.33], [10.61, 6.29, 5.59], [5.38, 0.57, 1.41], [9.06, 9.12, 5.2], [6.15, 8.16, 4.55], [3.76, 3.22, 10.5], [6.25, 9.3, 10.72], [10.59, 0.56, 1.34]]}}, "density": {"method": "The volume that VASP's r²SCAN+rVV10 gave after the learned potential's quench.", "known_error": "It was 4% from the measured density (root mean square) in 45 oxide glasses and dense films.", "g_per_cm3": 6.53}, "thermal_conductivity": {"method": "Calculated by the harmonic theory of Allen and Feldman, in r²SCAN+rVV10 without spin, by our plane-wave PAW DFT code. That relaxed the cell's atoms again at its volume, to 0.003 eV/Å, and found its force constants by perturbation theory, at 500 eV and Γ. They were interpolated to 4×4×4 wavevectors, with the long-ranged forces of the Born charges. A mode's diffusivity sums its couplings to the others by the heat flux, and we gave that sum's delta function a Gaussian's standard deviation of 1.1 meV, which is four spacings of the lower half of the modes. The modes have Bose–Einstein statistics, and the structure is frozen at every temperature. Anharmonicity, the long free paths of sound waves, any electrons' heat and a film's interfaces are left out.", "known_error": "It usually reads low, and it failed its check on films. For about 55 bulk oxide glasses at room temperature, it gave a median 0.8 of the measured value, and 0.65 to 1.1 for eight in ten. About a quarter of those were measured as diffusivities, which we multiplied by our own heat capacities. For 19 oxide and nitride films the median was 0.8 too, but that range was 0.5 to 1.6, and it predicted the changes between one laboratory's films no better than assuming none. In–Zn and In–Ga–Zn oxides read 0.45 to 0.75, and no oxide of Hf or Zr could be checked. Other temperatures are nearly unchecked, and the cold values can be much lower still, as Si₃N₄'s was at 100 K.", "at_300_k_w_per_m_k": 0.788, "along_x_y_and_z_at_300_k_w_per_m_k": [0.82, 0.774, 0.77], "by_temperature_w_per_m_k": {"100 K": 0.421, "150 K": 0.564, "200 K": 0.666, "250 K": 0.738, "300 K": 0.788, "400 K": 0.849, "500 K": 0.882, "600 K": 0.902}}, "dielectric_response": {"method": "Perturbation theory in r²SCAN+rVV10 by our DFT code, on a shifted 2×2×2 mesh, with the ions' part from the harmonic modes at Γ. One soft mode can dominate that part in a cell.", "known_error": "These weren't themselves checked against measurements. In 356 oxide cells both constants were a median 2% above those of a method in VASP, whose static constant erred by about 25% against measured oxides. That one was 1.6 to 1.8 times too high for five of nine films with much La or Zr, and only 0.4 to 0.6 of the four highest measured constants, those of Nb₂O₅, SrTa₂O₆, LaLuO₃ and a bismuth borate.", "electronic_dielectric_constant": 4.37, "static_dielectric_constant": 13.3, "mean_born_charges_e": {"In": 3.35, "O": -2.09, "Sn": 4.02, "Zn": 2.25}}, "notes_on_the_results": {"remarks": ["1 of the 6 melts showed Bragg peaks at first, and ended amorphous only when cooled again, faster."]}, "run_times": ["r²SCAN+rVV10 relaxation, perturbation theory with a field and Allen–Feldman sums in our DFT code (101 atoms): 691 s on 16 vCPUs (AMD EPYC)."]}